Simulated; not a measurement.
{"series": "Fe in place of Ge at the dislocations of Ge", "what_changes": "the dislocation", "about": "These values are gathered from the members' own records, and the series may have further members that aren't given here. A pair of members is compared in the methods that have both. The methods disagree on it if two put it in opposite orders, each by more than any stated margin, and it's otherwise too close to tell if one is within that margin. Signs are counted likewise. A percentage is null where the mean size is within the margin. Agreement between methods doesn't show that they're right.", "quantities": [{"quantity": "the binding energy at the best place found, with the Fermi level at mid-gap unless a note says otherwise, in eV (positive for attraction)", "methods_and_checks": ["Plane-wave PAW DFT, on periodic arrays of dislocations 1 to 4 nm apart. r²SCAN relaxed the structures, and the other methods are single points. This kind of calculation missed its small check against measurements. In Si, r²SCAN binds neutral O 44% and neutral B 90% more strongly than measured, and neutral Au 53% more weakly, though measurements average over sites. A weaker check of sites, mostly against images of nitride alloys, passed with 9 of 10: in eight cases in GaN, AlN and diamond (four from one experiment) r²SCAN puts the solute on the observed side of the core, as its size alone would, and in GaN it picks the dislocation that gathers more Al, but not the one that gathers more Mg. Binding energies in other hosts, and the charge levels, are unchecked."], "members": [{"member": "30° Shockley partial", "note": "Its charge is −1 at the core and −1 in the perfect crystal. Its record lists doubts.", "r²SCAN": 0.62, "HSE06": 0.76, "dielectric-dependent r²SCAN hybrid": 0.62}, {"member": "90° Shockley partial (double period)", "note": "Its charge is −1 at the core and −1 in the perfect crystal. Its record lists doubts.", "r²SCAN": 0.71, "HSE06": 0.77, "dielectric-dependent r²SCAN hybrid": 0.66}, {"member": "90° Shockley partial (single period)", "note": "Its charge is −1 at the core and −1 in the perfect crystal. Its record lists doubts.", "r²SCAN": 0.82, "HSE06": 0.95, "dielectric-dependent r²SCAN hybrid": 0.8}, {"member": "Lomer edge dislocation", "note": "Its charge is −2 at the core and −1 in the perfect crystal. Its Fermi level is 12% of the way up the gap. In r²SCAN the clean cell would itself take up charge at that Fermi level, so the neutral line isn't the true reference there. Its record lists other doubts.", "r²SCAN": 0.65, "HSE06": 0.92, "dielectric-dependent r²SCAN hybrid": 0.66}, {"member": "perfect screw dislocation (glide set)", "note": "Its charge is −1 at the core and −1 in the perfect crystal. Its Fermi level is 48% of the way up the gap. In r²SCAN the clean cell would itself take up charge at that Fermi level, so the neutral line isn't the true reference there. Its record lists other doubts.", "r²SCAN": 0.77, "HSE06": 0.89, "dielectric-dependent r²SCAN hybrid": 0.76}], "agreement": {"margin": 0.03, "all methods": {"on_each_member's_sign": {"agree": 5, "disagree": 0}, "on_each_pair's_order": {"agree": 5, "disagree": 1, "too_close_to_tell": 4}}, "HSE06 against r²SCAN": {"on_each_member's_sign": {"agree": 5, "disagree": 0}, "on_each_pair's_order": {"agree": 5, "disagree": 1, "too_close_to_tell": 4}, "mean_difference": 0.144, "mean_absolute_difference_as_percent_of_the_mean_size": 20.2, "mean_absolute_difference_in_changes_between_members_as_percent_of_their_mean_size": 84.6}, "dielectric-dependent r²SCAN hybrid against r²SCAN": {"on_each_member's_sign": {"agree": 5, "disagree": 0}, "on_each_pair's_order": {"agree": 8, "disagree": 0, "too_close_to_tell": 2}, "mean_difference": -0.014, "mean_absolute_difference_as_percent_of_the_mean_size": 2.5, "mean_absolute_difference_in_changes_between_members_as_percent_of_their_mean_size": 26.9}}}]}